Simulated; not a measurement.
{"formula": "TiSnO4", "space_group": "Cm", "property": "point defect", "of": {"defect": "interstitial Sn"}, "method": {"name": "HSE06 supercell at one k-point, with the atoms held where r²SCAN left them after a search in PBEsol, and corrected for its size", "program": "VASP 6.6.1, with our DFT code for the band gap and the permittivities, and pydefect 0.10.1 for the correction"}, "notes": ["Charges from +4 to 0 were calculated, in a supercell of 90 atoms whose images lie 9.9 Å apart. There, at one mean-value k-point, away from Γ, VASP relaxed 16 defect structures with PBEsol, and then, with r²SCAN, the best at each charge that the defect held. A relaxation stops, often at its first step in the second functional, once it is predicted to gain under 4 meV more in the first or 8 meV in the second, and that gain is counted. One that runs out of steps may have up to 50 meV left. The size correction (after Kumagai and Oba) uses a static permittivity of 19 to 59 by axis.", "Each charge's spin was chosen at a k-point that splits degenerate levels, and in PBEsol unless another came close there, so a higher one may be the true one. Only its likeliest places were calculated, so a lower one may have been missed. Only the nearest neighbours are listed, so longer bonds may be left out.", "In such a compound of Ti, HSE06's gap may be too wide as well as too narrow, and the levels' depths err with it.", "The remaining notes are on the crystal's structure and ground state.", "The gap in r²SCAN is typically 20 to 30% too narrow, by our tests."], "caution": "Some of these results are doubtful; see the notes after them.", "structure": {"cell": {"a": 9.078, "b": 6.603, "c": 7.346, "beta": 112.33}, "sites": [["Ti", "2a", 0, 0, 0], ["Ti", "2a", 0.02, 0, 0.5073], ["Ti", "2a", 0.3414, 0, 0.8175], ["Sn", "2a", 0.343, 0, 0.317], ["Sn", "2a", 0.6761, 0, 0.1499], ["Sn", "2a", 0.6811, 0, 0.6532], ["O", "2a", 0.1153, 0, 0.7772], ["O", "2a", 0.2446, 0, 0.5303], ["O", "2a", 0.4383, 0, 0.1052], ["O", "2a", 0.5667, 0, 0.8463], ["O", "2a", 0.7909, 0, 0.4534], ["O", "2a", 0.9136, 0, 0.1893], ["O", "4b", 0.0144, 0.297, 0.4802], ["O", "4b", 0.1692, 0.1922, 0.1442], ["O", "4b", 0.351, 0.3019, 0.829]], "relaxed_in": "r²SCAN", "starting_structure": "a calculated one from the Materials Project"}, "values": {"host_band_gap_eV": 3.67, "stable_charges": null, "transition_levels": [{"charges": "+4/+3", "above_valence_band_eV": 3.02, "below_conduction_band_eV": 0.65}, {"charges": "+3/+2", "above_valence_band_eV": null, "below_conduction_band_eV": null}, {"charges": "+2/+1", "above_valence_band_eV": null, "below_conduction_band_eV": null}, {"charges": "+1/0", "above_valence_band_eV": null, "below_conduction_band_eV": null}]}, "ground_state": {"method": "r²SCAN", "program": "our DFT code", "energy_above_hull_meV_per_atom": 34, "magnetic_order": "none"}, "notes_on_the_results": {"notes": ["VASP then ran HSE06 on two of the defect's structures and on the perfect cell, with the atoms held. Those are the states that were stable in r²SCAN or might become so, and the hybrid hasn't tested any other charge. The valence-band top is the perfect cell's highest level, moved by r²SCAN's step from its k-point to the true top, and the gap of 3.7 eV is HSE06's by our DFT code. These values leave out spin–orbit coupling, which hardly changes the ground state's gap.", "As the Fermi level rises through the gap, the defect's charge seems to go from +4 to +3, then +2, then +1, then 0. (+4/+3) lies 3.02 eV above the valence-band top and 0.65 eV below the conduction-band bottom. (+3/+2) isn't settled: at a charge of +2, a further electron may well be held like the one before it, but this method can't show by how much. (+2/+1) isn't settled: at a charge of +2, a further electron may well be held like the one before it, but this method can't show by how much. (+1/0) isn't settled: at a charge of +1, a further electron may well be held like the one before it, but this method can't show by how much. It isn't known whether the defect can turn negative.", "Counting from the valence-band top, the study from r²SCAN's energies, in the same gap, has (+4/+3) at 2.99 eV; (+3/+2) not settled; (+2/+1) not settled; (+1/0) not settled. That study's energy at a charge of +3 isn't plain r²SCAN's, whose self-interaction tends to spread a carrier. The trapped electron's energy is taken from its orbital, as calculated in the same structure without that carrier. Not all of that study's levels are settled.", "At a charge of +3, with one unpaired electron and 76% of the atoms' spin on one Ti, it has 6 O at 1.96 to 2.13 Å. At a charge of +4, it has 6 O at 1.96 to 2.16 Å.", "With self-interaction taken out, the study in r²SCAN traps an electron 0.68 eV from the conduction-band bottom, at a charge of +3. Methods can differ by half an eV or more on such a carrier, even on one structure.", "The remaining notes are on the crystal's structure and ground state.", "Another structure of this formula, one from the Materials Project in space group Cmmm, lies 9 meV per atom below the crystal."], "on_the_method": {"known_error": "This sort of defect wasn't checked systematically, but donors' levels deeper than 0.1 eV were 0.3 eV from measured ones on average, and anion vacancies' 0.5 eV."}}, "run_times": {"this_property": ["Our DFT code, r²SCAN single point (18 atoms, 48 k-points): 13 s on 4 vCPUs (AMD EPYC).", "Our DFT code, HSE06 single point (18 atoms, 48 k-points): 56 s on 16 vCPUs (AMD EPYC).", "Our DFT code, r²SCAN single point with band energies (18 atoms, 100 k-points, bands at 4 k-points): 22 s on 4 vCPUs (AMD EPYC).", "Our DFT code, r²SCAN DFPT Γ-point phonons, permittivity and Born charges with their ground state (18 atoms, 75 k-points, further k-points of its own for the field's response): 65 s on 16 vCPUs (AMD EPYC).", "pydefect, finite-size charge corrections, 22 runs: 2 to 8 s each on 4 vCPUs, summing to 66 s.", "Its runs, timed or not, include those on the perfect crystal, and the semilocal search for the defect's structures."]}}